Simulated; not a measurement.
{"formula": "NbVS4", "space_group": "Cmm2", "property": "refractive index and optical absorption", "method": {"name": "r²SCAN+rVV10 by independent particles, moved to HSE06's gap, without excitons, local fields, phonons or spin–orbit coupling", "program": "dft", "known_error": "We have no test on magnets, and in our tests on 54 other crystals with direct gaps over 1.2 eV, it missed the refractive index measured below the gap by 3% on average."}, "notes": ["In a magnet one shift for all transitions is crude, and those within an ion's own shell, which colour many such crystals, are missing. Local fields would lower the index and the absorption most for light polarised perpendicular to its layers. In our tests on four layered semiconductors, that index less the one within the layers was 0.2 to 0.6 too high, so a large birefringence may be half the real one, and a small one many times too small or of the wrong sign.", "HSE06 can open a false gap in a magnetic chalcogenide, pnictide or intermetallic compound of V, Cr, Fe, Co or Ni that is really a metal, or make a real gap far too wide: in one of our tests three times the measured one.", "The onsets share the error of HSE06's gap. In our tests on 44 magnetic insulators of 3d metals, HSE06 missed the measured gap, mostly an edge of absorption, by 0.7 eV on average, and was usually too wide.", "The remaining notes are on the crystal's structure and ground state.", "Without a U, the gap in r²SCAN+rVV10 of a compound with moments on an open d shell can be several times too narrow.", "r²SCAN+rVV10 can choose the wrong magnetic order, or give one to a crystal that really has none."], "caution": "Some of these results are doubtful; see the notes after them.", "structure": {"cell": {"a": 3.28, "b": 12.338, "c": 5.639}, "sites": [["Nb", "2a", 0, 0, 0], ["V", "2b", 0, 0.5, 0.5026], ["S", "4e", 0, 0.1222, 0.6604], ["S", "4e", 0, 0.3754, 0.1777]], "relaxed_in": "r²SCAN+rVV10", "starting_structure": "a calculated one from the Open Quantum Materials Database"}, "values": {"refractive_index_at_long_wavelengths": 3.67, "electronic_permittivity": 13.5, "refractive_index_at_589_nm": 3.1, "refractive_index_at_589_nm_by_polarisation": {"along a": 3.46, "along b": 2.65, "along c": 3.15}, "birefringence_at_long_wavelengths": 0.662, "birefringence_at_589_nm": 0.804, "abbe_number": null, "onset_of_direct_absorption_at_1_per_μm_eV": 1.12, "onset_above_band_gap_eV": 0.11, "onset_of_direct_absorption_at_10_per_μm_eV": 1.15, "direct_absorption_at_589_nm_per_μm": 17, "efficiency_of_an_ideal_solar_cell_0.5_μm_thick_by_direct_absorption_percent": 28.8}, "ground_state": {"method": "r²SCAN+rVV10", "program": "dft", "energy_above_hull_meV_per_atom": 43, "magnetic_order": "antiferromagnetic"}, "notes_on_the_results": {"notes": ["Every transition is moved up by 0.54 eV, which makes the least direct gap 1.12 eV, as in HSE06. The band gap in HSE06 is 1.01 eV, and without phonons nothing is absorbed between the two.", "The transition across r²SCAN+rVV10's least direct gap is weak: its Kane energy 2|p|²/m is 0.26 eV, as a mean over polarisations (0.00 along a, 0.14 along b and 0.63 along c). The first transition at that point whose mean Kane energy is 1 eV or more lies 2.50 eV higher. But absorption is strong just above that gap, so the transition across the least direct gap doesn't describe the edge.", "The polarisations' onsets lie close together: their spread, from where one reaches 1 per μm to where all do, is 0.03 eV.", "Up to 8 eV, the mean ε₂, smoothed by 0.1 eV, has peaks of 13 at 1.3 eV, 9.4 at 2.6 eV and 12 at 5.4 eV.", "Light of 589 nm lies above the direct gap, so the index there is the real part of a complex one, which we haven't tested and which can change fast with the wavelength. The mean index rises by 0.1277 from 656 to 486 nm, for an Abbe number of 16.5, which doesn't count, since the crystal absorbs at or near those wavelengths.", "Sunlight (AM1.5G) offers 47.6 mA/cm² above the band gap of 1.01 eV, of which a film 500 nm thick on a mirror, with no reflection at its front, absorbs 43.6 by direct transitions. With only the radiative loss of a perfect absorber with that gap, a film's efficiency would be 28.8%.", "The remaining notes are on the crystal's structure and ground state.", "The crystal's relaxation moved far from the starting structure."]}, "run_times": {"this_property": ["HSE06 single point with band energies (12 atoms, 48 k-points, bands at 9 k-points, spin-polarised): 50 s on 16 vCPUs (AMD EPYC).", "r²SCAN+rVV10 single point with independent-particle optics (12 atoms, 375 k-points, 115 bands, k·p interpolation between the k-points, spin-polarised): 70 s on 16 vCPUs (AMD EPYC).", "r²SCAN+rVV10 single point with independent-particle optics (12 atoms, 375 k-points, 1 k-point for the optics, 38 empty bands, spin-polarised): 32 s on 16 vCPUs (AMD EPYC).", "Together these used 41 vCPU-minutes."]}}